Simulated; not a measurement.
{"formula": "AgMoCl6", "space_group": "R-3", "property": "magnetic ground state among collinear orders", "method": {"name": "r²SCAN+U+rVV10 (U = 2.7 eV on Mo)", "program": "dft", "known_error": "On oxides and halides with a U in our tests, it told rightly whether a magnet has a net moment or is an antiferromagnet in 158 of 184, missed measured ordered moments by 0.3 μB on average, and gave an order to 10 of 11 that really have none. Its competing phases and elements may have used any of our builds. Put on one zero, their energies agreed within 0.13 meV per atom in nine of ten, but about one magnetic run in fifty ended in another state."}, "notes": ["The moments are spins alone, and a site's is that within a sphere whose radius is about 0.4 of its atom's shortest bond. That holds only a third to three quarters of a 4d or 5d ion's spin.", "The polarisation is averaged over about 0.1 eV."], "caution": "Some of these results are doubtful; see the notes after them.", "values": {"magnetic_order": "ferromagnetic", "kind_of_order_is_decided_in_this_method": true, "net_moment_μB_per_formula_unit": 1.0, "magnetisation_T": 0.064, "site_moments_μB": {"Ag": -0.18, "Mo": 1.17, "Cl": -0.06}, "spin_polarisation_at_fermi_level_percent": 100, "whole_band_gap_of_the_insulating_spin_eV": 2.09, "list_of_orders": [{"order": "parallel spins", "energy_meV_per_magnetic_atom": 0}, {"order": "spins opposed in none of the Mo–Mo pairs at 6.10 Å and half at 6.67 Å", "energy_meV_per_magnetic_atom": 34}, {"order": "spins opposed in none of the Mo–Mo pairs at 6.10 Å and all at 6.67 Å", "energy_meV_per_magnetic_atom": 59}, {"order": "spins opposed in 2/3 of the Mo–Mo pairs at 6.10 Å and 2/3 at 6.67 Å", "energy_meV_per_magnetic_atom": 65}]}, "structure": {"cell": {"a": 6.105, "c": 16.98}, "sites": [["Ag", "3a", 0, 0, 0], ["Mo", "3b", 0, 0, 0.5], ["Cl", "18f", 0.0225, 0.3275, 0.4202]], "relaxed_in": "r²SCAN+U+rVV10 (U = 2.7 eV on Mo)", "starting_structure": "a calculated one from the Alexandria database"}, "ground_state": {"method": "r²SCAN+U+rVV10", "program": "dft", "energy_above_hull_meV_per_atom": 21}, "notes_on_the_results": {"notes": ["By their coarse meshes of k-points, the list's energies can be several meV off.", "Another structure of this formula, one built by analogy with a form of NaMoCl₆, in space group P-1, lies 9 meV per atom below the crystal.", "This is the lowest state found from six collinear starts. The list's distances and energies, per Mo, are from rougher runs with fewer k-points, on the structure relaxed from parallel spins. With the two compared states relaxed and with the full k-points, the best other state of short period (spins opposed in none of the pairs at 6.10 Å and all at 6.67 Å) lies 36 meV per Mo higher. An order that turns over less often, as with two layers up and two down, or unevenly, as with one spin in four, lies closer to parallel spins, at +29 meV per Mo with the full k-points, but isn't counted as the best other state. The list leaves out further states, from +66 up.", "The electrons with a U may settle in several states, and this is the lowest that a search found in this cell. A run that starts from free atoms' orbitals, with high parallel spins, ends instead in another metallic state. That lies 2 meV per atom above the lowest state that a search of the orbitals finds, with both on a starting guess that a learned potential had relaxed and DFT hadn't.", "It is a half-metal, with its gap in the minority spin.", "The crystal comes out as a metal with its U, which suits insulators: a U favours moments, and an order of charges or orbitals that would open a gap can be missed."]}}